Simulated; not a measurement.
{"formula": "Ta2B", "space_group": "I4/mcm", "property": "plasma frequency and Fermi velocity", "method": {"name": "r²SCAN", "program": "The DFT code and BoltzTraP2 26.3.1", "known_error": "In our tests on 28 metals, its plasma frequencies missed the measured ones by 13% in the median and were mostly too high, most of all in the magnets Fe and FeSn, at 1.7 and 2.6 times the measured."}, "notes": ["BoltzTraP2 interpolated the bands from 244 irreducible k-points. The sums over the Fermi surface are at 300 K, without spin–orbit coupling. The plasma frequency is Drude's, unscreened. All electrons are taken to have one mean free path λ, which isn't calculated. Correlations that make electrons heavier are left out."], "values": {"plasma_frequency_eV": 4.6, "rms_fermi_velocity_1e5_m_per_s": 5.02, "resistivity_times_mean_free_path_1e-16_ohm_m2": 12.4, "lowest_plasma_frequency_eV": 3.68, "highest_plasma_frequency_eV": 6.03, "resistivity_times_mean_free_path_along_best_axis_1e-16_ohm_m2": 7.56, "resistivity_times_mean_free_path_along_worst_axis_1e-16_ohm_m2": 18.3}, "structure": {"cell": {"a": 5.789, "c": 4.862}, "sites": [["Ta", "8h", 0.1667, 0.6667, 0], ["B", "4a", 0, 0, 0.25]], "relaxed_in": "r²SCAN", "starting_structure": "a measured one from the Crystallography Open Database"}, "ground_state": {"method": "r²SCAN", "program": "dft", "energy_above_hull_meV_per_atom": 33, "magnetic_order": "none"}, "notes_on_the_results": {"notes": ["The plasma frequency is 3.68 eV in the ab plane and 6.03 along c, with a root mean square of 4.60.", "The resistivity times λ is 18.3 × 10⁻¹⁶ Ω m² in the ab plane and 7.56 along c, with a harmonic mean of 12.4."]}, "run_times": {"this_property": ["r²SCAN single point with band energies, 3 runs (6 atoms, 8×8×8 k-mesh): from 5 s (bands at 94 k-points) to 9 s (bands at 320 k-points) on 4 vCPUs (AMD EPYC), summing to 22 s.", "BoltzTraP2, band interpolation and Boltzmann transport, 2 runs (6 atoms): 8 s (4 bands, 94 irreducible k-points) and 8 s (5 bands, 244 irreducible k-points) on 4 vCPUs (AMD EPYC).", "Together these used 2.5 vCPU-minutes."]}}